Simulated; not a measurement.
{"series": "on hydroxylated monoclinic HfO₂(-111), with 2.3 terminal OH and 2.3 bridging OH per nm²: MI₄ binds at O–H and loses I as HI", "what_changes": "the central atom M", "about": "These values are gathered from the members' own records, and the series may have further members that aren't given here. A pair of members is compared in the methods that have both. The methods disagree on it if two put it in opposite orders, each by more than any stated margin, and it's otherwise too close to tell if one is within that margin. Signs are counted likewise. A percentage is null where the mean size is within the margin. Agreement between methods doesn't show that they're right.", "quantities": [{"quantity": "the barrier from the lowest earlier minimum on the surface to the saddle, in eV", "methods_and_checks": ["Plane-wave PAW DFT on slabs in VASP 6.6.1, with no zero-point terms. A learned potential proposed the structures, r²SCAN+rVV10 converged them, and any other method is a single point on those. This sort of step missed our check against measurements. Against 4 measured apparent activation energies, of silanes with silica's OH and of water with Al–CH₃, with zero-point terms added, r²SCAN+rVV10 was off by 0.27 eV on average (31% of their mean size), and too low in 2. On the same structures the error was 0.26 eV (30%) in HSE06-D3(BJ), 0.28 eV (33%) in rev-vdW-DF2, 0.48 eV (56%) in RPBE. Of 5 differences over 0.3 eV between those cases, r²SCAN+rVV10 had the right sign in 3, and was off by 0.45 eV (55%) on average. One reference was measured in supercritical CO₂, and one is our slope through two measured rates. No barrier of a metal precursor, or on a nitride, was checked. As a rough test of energies, one molecule's ligand exchanges in r²SCAN+rVV10 released this share of a whole cycle's measured heat, which includes the film's condensation: 72% for Al₂O₃. These checks, and any counts of repeated searches, are from calculations in our DFT code, another code. On our DFT code's structures for 81 cases, VASP's barriers and energies differed from that code's by a mean 0.016 eV in r²SCAN+rVV10 (1.4% of their mean size), by 0.009 eV or less in HSE06-D3(BJ) and RPBE (under 1%), and by 0.031 eV in rev-vdW-DF2 (3%). In the 38 quickest of 64 cases that were repeated whole, r²SCAN+rVV10's values differed by a median 0.013 eV (1%). But three of those searches ended with another path or site, and had values up to fourfold, or 1.5 eV, apart. RPBE has no dispersion term, so can put a state that dispersion binds, as it does a large adsorbed molecule, far too high. The methods' agreement is therefore also counted without it."], "members": [{"member": "Ge", "note": "Its own record lists a doubt. Its barrier is out of a deeper well, in which a ligand has passed to the surface.", "r²SCAN+rVV10": 0.37, "HSE06-D3(BJ)": 0.44, "rev-vdW-DF2": 0.39, "RPBE": 0.64}, {"member": "Si", "note": "Its own record lists a doubt. Its barrier is out of a deeper well, in which a ligand has passed to the surface.", "r²SCAN+rVV10": 0.7, "HSE06-D3(BJ)": 0.77, "rev-vdW-DF2": 0.6, "RPBE": 0.4}, {"member": "Sn", "note": "Its own record lists a doubt. Its barrier is out of a deeper well, in which a ligand has passed to the surface.", "r²SCAN+rVV10": 1.01, "HSE06-D3(BJ)": 1.08, "rev-vdW-DF2": 0.88, "RPBE": 0.92}, {"member": "Ti", "note": "Its own record lists a doubt. Its barrier is out of a deeper well, in which a ligand has passed to the surface. ", "r²SCAN+rVV10": 1.02, "HSE06-D3(BJ)": 1.08, "rev-vdW-DF2": 0.91, "RPBE": 0.97}, {"member": "Zr", "note": "Its value was withheld."}], "agreement": {"margin": 0.03, "all methods but RPBE": {"on_each_member's_sign": {"agree": 4, "disagree": 0}, "on_each_pair's_order": {"agree": 5, "disagree": 0, "too_close_to_tell": 1}}, "all methods": {"on_each_member's_sign": {"agree": 4, "disagree": 0}, "on_each_pair's_order": {"agree": 4, "disagree": 1, "too_close_to_tell": 1}}, "HSE06-D3(BJ) against r²SCAN+rVV10": {"on_each_member's_sign": {"agree": 4, "disagree": 0}, "on_each_pair's_order": {"agree": 5, "disagree": 0, "too_close_to_tell": 1}, "mean_difference": 0.0675, "mean_absolute_difference_as_percent_of_the_mean_size": 8.7, "mean_absolute_difference_in_changes_between_members_as_percent_of_their_mean_size": 1.3}, "rev-vdW-DF2 against r²SCAN+rVV10": {"on_each_member's_sign": {"agree": 4, "disagree": 0}, "on_each_pair's_order": {"agree": 5, "disagree": 0, "too_close_to_tell": 1}, "mean_difference": -0.08, "mean_absolute_difference_as_percent_of_the_mean_size": 11.6, "mean_absolute_difference_in_changes_between_members_as_percent_of_their_mean_size": 20.4}, "RPBE against r²SCAN+rVV10": {"on_each_member's_sign": {"agree": 4, "disagree": 0}, "on_each_pair's_order": {"agree": 4, "disagree": 1, "too_close_to_tell": 1}, "mean_difference": -0.0425, "mean_absolute_difference_as_percent_of_the_mean_size": 22.9, "mean_absolute_difference_in_changes_between_members_as_percent_of_their_mean_size": 77.4}}}, {"quantity": "the largest rise on the whole way from the reactants to the products, any desorption included, in eV", "methods_and_checks": ["Plane-wave PAW DFT on slabs in VASP 6.6.1, with no zero-point terms. A learned potential proposed the structures, r²SCAN+rVV10 converged them, and any other method is a single point on those. This sort of step missed our check against measurements. Against 4 measured apparent activation energies, of silanes with silica's OH and of water with Al–CH₃, with zero-point terms added, r²SCAN+rVV10 was off by 0.27 eV on average (31% of their mean size), and too low in 2. On the same structures the error was 0.26 eV (30%) in HSE06-D3(BJ), 0.28 eV (33%) in rev-vdW-DF2, 0.48 eV (56%) in RPBE. Of 5 differences over 0.3 eV between those cases, r²SCAN+rVV10 had the right sign in 3, and was off by 0.45 eV (55%) on average. One reference was measured in supercritical CO₂, and one is our slope through two measured rates. No barrier of a metal precursor, or on a nitride, was checked. As a rough test of energies, one molecule's ligand exchanges in r²SCAN+rVV10 released this share of a whole cycle's measured heat, which includes the film's condensation: 72% for Al₂O₃. These checks, and any counts of repeated searches, are from calculations in our DFT code, another code. On our DFT code's structures for 81 cases, VASP's barriers and energies differed from that code's by a mean 0.016 eV in r²SCAN+rVV10 (1.4% of their mean size), by 0.009 eV or less in HSE06-D3(BJ) and RPBE (under 1%), and by 0.031 eV in rev-vdW-DF2 (3%). In the 38 quickest of 64 cases that were repeated whole, r²SCAN+rVV10's values differed by a median 0.013 eV (1%). But three of those searches ended with another path or site, and had values up to fourfold, or 1.5 eV, apart. RPBE has no dispersion term, so can put a state that dispersion binds, as it does a large adsorbed molecule, far too high. The methods' agreement is therefore also counted without it."], "members": [{"member": "Ge", "note": "Its own record lists a doubt. Its barrier is out of a deeper well, in which a ligand has passed to the surface.", "r²SCAN+rVV10": 0.84, "HSE06-D3(BJ)": 1.03, "rev-vdW-DF2": 0.72, "RPBE": 1.09}, {"member": "Si", "note": "Its own record lists a doubt. Its barrier is out of a deeper well, in which a ligand has passed to the surface.", "r²SCAN+rVV10": 1.14, "HSE06-D3(BJ)": 1.35, "rev-vdW-DF2": 1.01, "RPBE": 0.57}, {"member": "Sn", "note": "Its own record lists a doubt. Its barrier is out of a deeper well, in which a ligand has passed to the surface.", "r²SCAN+rVV10": 1.61, "HSE06-D3(BJ)": 1.83, "rev-vdW-DF2": 1.41, "RPBE": 1.41}, {"member": "Ti", "note": "Its own record lists a doubt. Its barrier is out of a deeper well, in which a ligand has passed to the surface. ", "r²SCAN+rVV10": 1.17, "HSE06-D3(BJ)": 1.36, "rev-vdW-DF2": 1.01, "RPBE": 1.0}, {"member": "Zr", "note": "Its value was withheld."}], "agreement": {"margin": 0.03, "all methods but RPBE": {"on_each_member's_sign": {"agree": 4, "disagree": 0}, "on_each_pair's_order": {"agree": 5, "disagree": 0, "too_close_to_tell": 1}}, "all methods": {"on_each_member's_sign": {"agree": 4, "disagree": 0}, "on_each_pair's_order": {"agree": 3, "disagree": 2, "too_close_to_tell": 1}}, "HSE06-D3(BJ) against r²SCAN+rVV10": {"on_each_member's_sign": {"agree": 4, "disagree": 0}, "on_each_pair's_order": {"agree": 5, "disagree": 0, "too_close_to_tell": 1}, "mean_difference": 0.203, "mean_absolute_difference_as_percent_of_the_mean_size": 17.0, "mean_absolute_difference_in_changes_between_members_as_percent_of_their_mean_size": 4.7}, "rev-vdW-DF2 against r²SCAN+rVV10": {"on_each_member's_sign": {"agree": 4, "disagree": 0}, "on_each_pair's_order": {"agree": 5, "disagree": 0, "too_close_to_tell": 1}, "mean_difference": -0.152, "mean_absolute_difference_as_percent_of_the_mean_size": 12.8, "mean_absolute_difference_in_changes_between_members_as_percent_of_their_mean_size": 11.5}, "RPBE against r²SCAN+rVV10": {"on_each_member's_sign": {"agree": 4, "disagree": 0}, "on_each_pair's_order": {"agree": 3, "disagree": 2, "too_close_to_tell": 1}, "mean_difference": -0.172, "mean_absolute_difference_as_percent_of_the_mean_size": 25.0, "mean_absolute_difference_in_changes_between_members_as_percent_of_their_mean_size": 106.4}}}, {"quantity": "the saddle's energy from the gas, in eV", "methods_and_checks": ["Plane-wave PAW DFT on slabs in VASP 6.6.1, with no zero-point terms. A learned potential proposed the structures, r²SCAN+rVV10 converged them, and any other method is a single point on those. This sort of step missed our check against measurements. Against 4 measured apparent activation energies, of silanes with silica's OH and of water with Al–CH₃, with zero-point terms added, r²SCAN+rVV10 was off by 0.27 eV on average (31% of their mean size), and too low in 2. On the same structures the error was 0.26 eV (30%) in HSE06-D3(BJ), 0.28 eV (33%) in rev-vdW-DF2, 0.48 eV (56%) in RPBE. Of 5 differences over 0.3 eV between those cases, r²SCAN+rVV10 had the right sign in 3, and was off by 0.45 eV (55%) on average. One reference was measured in supercritical CO₂, and one is our slope through two measured rates. No barrier of a metal precursor, or on a nitride, was checked. As a rough test of energies, one molecule's ligand exchanges in r²SCAN+rVV10 released this share of a whole cycle's measured heat, which includes the film's condensation: 72% for Al₂O₃. These checks, and any counts of repeated searches, are from calculations in our DFT code, another code. On our DFT code's structures for 81 cases, VASP's barriers and energies differed from that code's by a mean 0.016 eV in r²SCAN+rVV10 (1.4% of their mean size), by 0.009 eV or less in HSE06-D3(BJ) and RPBE (under 1%), and by 0.031 eV in rev-vdW-DF2 (3%). In the 38 quickest of 64 cases that were repeated whole, r²SCAN+rVV10's values differed by a median 0.013 eV (1%). But three of those searches ended with another path or site, and had values up to fourfold, or 1.5 eV, apart. RPBE has no dispersion term, so can put a state that dispersion binds, as it does a large adsorbed molecule, far too high. The methods' agreement is therefore also counted without it."], "members": [{"member": "Ge", "note": "Its own record lists a doubt. Its barrier is out of a deeper well, in which a ligand has passed to the surface. Its saddle is very loose, or another motion's.", "r²SCAN+rVV10": -0.71, "HSE06-D3(BJ)": -1.12, "rev-vdW-DF2": -0.52, "RPBE": 1.09}, {"member": "Si", "note": "Its own record lists a doubt. Its barrier is out of a deeper well, in which a ligand has passed to the surface. Its saddle is very loose, or another motion's.", "r²SCAN+rVV10": -1.16, "HSE06-D3(BJ)": -1.69, "rev-vdW-DF2": -1.01, "RPBE": 0.57}, {"member": "Sn", "note": "Its own record lists a doubt. Its barrier is out of a deeper well, in which a ligand has passed to the surface.", "r²SCAN+rVV10": -0.87, "HSE06-D3(BJ)": -1.31, "rev-vdW-DF2": -0.62, "RPBE": 1.41}, {"member": "Ti", "note": "Its own record lists a doubt. Its barrier is out of a deeper well, in which a ligand has passed to the surface. ", "r²SCAN+rVV10": -1.36, "HSE06-D3(BJ)": -2.0, "rev-vdW-DF2": -1.05, "RPBE": 1.0}, {"member": "Zr", "note": "Its value was withheld."}], "agreement": {"margin": 0.03, "all methods but RPBE": {"on_each_member's_sign": {"agree": 4, "disagree": 0}, "on_each_pair's_order": {"agree": 6, "disagree": 0}}, "all methods": {"on_each_member's_sign": {"agree": 0, "disagree": 4}, "on_each_pair's_order": {"agree": 4, "disagree": 2}}, "HSE06-D3(BJ) against r²SCAN+rVV10": {"on_each_member's_sign": {"agree": 4, "disagree": 0}, "on_each_pair's_order": {"agree": 6, "disagree": 0}, "mean_difference": -0.505, "mean_absolute_difference_as_percent_of_the_mean_size": 49.3, "mean_absolute_difference_in_changes_between_members_as_percent_of_their_mean_size": 34.8}, "rev-vdW-DF2 against r²SCAN+rVV10": {"on_each_member's_sign": {"agree": 4, "disagree": 0}, "on_each_pair's_order": {"agree": 6, "disagree": 0}, "mean_difference": 0.225, "mean_absolute_difference_as_percent_of_the_mean_size": 22.0, "mean_absolute_difference_in_changes_between_members_as_percent_of_their_mean_size": 24.1}, "RPBE against r²SCAN+rVV10": {"on_each_member's_sign": {"agree": 0, "disagree": 4}, "on_each_pair's_order": {"agree": 4, "disagree": 2}, "mean_difference": 2.04, "mean_absolute_difference_as_percent_of_the_mean_size": 199.3, "mean_absolute_difference_in_changes_between_members_as_percent_of_their_mean_size": 105.8}}}, {"quantity": "the adsorption energy, in eV", "methods_and_checks": ["Plane-wave PAW DFT on slabs in VASP 6.6.1, with no zero-point terms. A learned potential proposed the structures, r²SCAN+rVV10 converged them, and any other method is a single point on those. This sort of step missed our check against measurements. Against 4 measured apparent activation energies, of silanes with silica's OH and of water with Al–CH₃, with zero-point terms added, r²SCAN+rVV10 was off by 0.27 eV on average (31% of their mean size), and too low in 2. On the same structures the error was 0.26 eV (30%) in HSE06-D3(BJ), 0.28 eV (33%) in rev-vdW-DF2, 0.48 eV (56%) in RPBE. Of 5 differences over 0.3 eV between those cases, r²SCAN+rVV10 had the right sign in 3, and was off by 0.45 eV (55%) on average. One reference was measured in supercritical CO₂, and one is our slope through two measured rates. No barrier of a metal precursor, or on a nitride, was checked. As a rough test of energies, one molecule's ligand exchanges in r²SCAN+rVV10 released this share of a whole cycle's measured heat, which includes the film's condensation: 72% for Al₂O₃. These checks, and any counts of repeated searches, are from calculations in our DFT code, another code. On our DFT code's structures for 81 cases, VASP's barriers and energies differed from that code's by a mean 0.016 eV in r²SCAN+rVV10 (1.4% of their mean size), by 0.009 eV or less in HSE06-D3(BJ) and RPBE (under 1%), and by 0.031 eV in rev-vdW-DF2 (3%). In the 38 quickest of 64 cases that were repeated whole, r²SCAN+rVV10's values differed by a median 0.013 eV (1%). But three of those searches ended with another path or site, and had values up to fourfold, or 1.5 eV, apart. RPBE has no dispersion term, so can put a state that dispersion binds, as it does a large adsorbed molecule, far too high. The methods' agreement is therefore also counted without it."], "members": [{"member": "Ge", "note": "Its own record lists a doubt. Its barrier is out of a deeper well, in which a ligand has passed to the surface.", "r²SCAN+rVV10": -1.03, "HSE06-D3(BJ)": -1.43, "rev-vdW-DF2": -0.92, "RPBE": 0.44}, {"member": "Si", "note": "Its own record lists a doubt. In its adsorbed state a bond of the surface's own has already changed. Its barrier is out of a deeper well, in which a ligand has passed to the surface.", "r²SCAN+rVV10": -1.31, "HSE06-D3(BJ)": -1.88, "rev-vdW-DF2": -1.11, "RPBE": 0.43}, {"member": "Sn", "note": "Its own record lists a doubt. Its barrier is out of a deeper well, in which a ligand has passed to the surface.", "r²SCAN+rVV10": -1.41, "HSE06-D3(BJ)": -1.85, "rev-vdW-DF2": -1.16, "RPBE": 0.49}, {"member": "Ti", "note": "Its own record lists a doubt. Its barrier is out of a deeper well, in which a ligand has passed to the surface. ", "r²SCAN+rVV10": -1.81, "HSE06-D3(BJ)": -2.43, "rev-vdW-DF2": -1.53, "RPBE": 0.06}, {"member": "Zr", "note": "Its own record lists a doubt. In its adsorbed state a bond of the surface's own has already changed. Its adsorbed state lies past the path's highest saddle, and isn't the one in which the gas first binds.", "r²SCAN+rVV10": -2.85, "HSE06-D3(BJ)": -3.58, "rev-vdW-DF2": -2.48, "RPBE": -0.18}], "agreement": {"margin": 0.03, "all methods but RPBE": {"on_each_member's_sign": {"agree": 5, "disagree": 0}, "on_each_pair's_order": {"agree": 9, "disagree": 0, "too_close_to_tell": 1}}, "all methods": {"on_each_member's_sign": {"agree": 1, "disagree": 4}, "on_each_pair's_order": {"agree": 7, "disagree": 2, "too_close_to_tell": 1}}, "HSE06-D3(BJ) against r²SCAN+rVV10": {"on_each_member's_sign": {"agree": 5, "disagree": 0}, "on_each_pair's_order": {"agree": 9, "disagree": 0, "too_close_to_tell": 1}, "mean_difference": -0.552, "mean_absolute_difference_as_percent_of_the_mean_size": 32.8, "mean_absolute_difference_in_changes_between_members_as_percent_of_their_mean_size": 20.3}, "rev-vdW-DF2 against r²SCAN+rVV10": {"on_each_member's_sign": {"agree": 5, "disagree": 0}, "on_each_pair's_order": {"agree": 10, "disagree": 0}, "mean_difference": 0.242, "mean_absolute_difference_as_percent_of_the_mean_size": 14.4, "mean_absolute_difference_in_changes_between_members_as_percent_of_their_mean_size": 14.5}, "RPBE against r²SCAN+rVV10": {"on_each_member's_sign": {"agree": 1, "disagree": 4}, "on_each_pair's_order": {"agree": 7, "disagree": 2, "too_close_to_tell": 1}, "mean_difference": 1.93, "mean_absolute_difference_as_percent_of_the_mean_size": 114.7, "mean_absolute_difference_in_changes_between_members_as_percent_of_their_mean_size": 61.8}}}, {"quantity": "the reaction energy, in eV", "methods_and_checks": ["Plane-wave PAW DFT on slabs in VASP 6.6.1, with no zero-point terms. A learned potential proposed the structures, r²SCAN+rVV10 converged them, and any other method is a single point on those. This sort of step missed our check against measurements. Against 4 measured apparent activation energies, of silanes with silica's OH and of water with Al–CH₃, with zero-point terms added, r²SCAN+rVV10 was off by 0.27 eV on average (31% of their mean size), and too low in 2. On the same structures the error was 0.26 eV (30%) in HSE06-D3(BJ), 0.28 eV (33%) in rev-vdW-DF2, 0.48 eV (56%) in RPBE. Of 5 differences over 0.3 eV between those cases, r²SCAN+rVV10 had the right sign in 3, and was off by 0.45 eV (55%) on average. One reference was measured in supercritical CO₂, and one is our slope through two measured rates. No barrier of a metal precursor, or on a nitride, was checked. As a rough test of energies, one molecule's ligand exchanges in r²SCAN+rVV10 released this share of a whole cycle's measured heat, which includes the film's condensation: 72% for Al₂O₃. These checks, and any counts of repeated searches, are from calculations in our DFT code, another code. On our DFT code's structures for 81 cases, VASP's barriers and energies differed from that code's by a mean 0.016 eV in r²SCAN+rVV10 (1.4% of their mean size), by 0.009 eV or less in HSE06-D3(BJ) and RPBE (under 1%), and by 0.031 eV in rev-vdW-DF2 (3%). In the 38 quickest of 64 cases that were repeated whole, r²SCAN+rVV10's values differed by a median 0.013 eV (1%). But three of those searches ended with another path or site, and had values up to fourfold, or 1.5 eV, apart. RPBE has no dispersion term, so can put a state that dispersion binds, as it does a large adsorbed molecule, far too high. The methods' agreement is therefore also counted without it."], "members": [{"member": "Ge", "note": "Its own record lists a doubt. Its barrier is out of a deeper well, in which a ligand has passed to the surface.", "r²SCAN+rVV10": -0.6, "HSE06-D3(BJ)": -0.87, "rev-vdW-DF2": -0.44, "RPBE": 0.64}, {"member": "Si", "note": "Its own record lists a doubt. Its barrier is out of a deeper well, in which a ligand has passed to the surface.", "r²SCAN+rVV10": -1.39, "HSE06-D3(BJ)": -1.75, "rev-vdW-DF2": -1.2, "RPBE": -0.18}, {"member": "Sn", "note": "Its own record lists a doubt. Its barrier is out of a deeper well, in which a ligand has passed to the surface.", "r²SCAN+rVV10": -0.27, "HSE06-D3(BJ)": -0.56, "rev-vdW-DF2": -0.09, "RPBE": 1.18}, {"member": "Ti", "note": "Its own record lists a doubt. Its barrier is out of a deeper well, in which a ligand has passed to the surface. ", "r²SCAN+rVV10": -1.59, "HSE06-D3(BJ)": -2.13, "rev-vdW-DF2": -1.32, "RPBE": -0.05}, {"member": "Zr", "note": "Its own record lists a doubt.", "r²SCAN+rVV10": -1.97, "HSE06-D3(BJ)": -2.46, "rev-vdW-DF2": -1.69, "RPBE": -0.2}], "agreement": {"margin": 0.03, "all methods but RPBE": {"on_each_member's_sign": {"agree": 5, "disagree": 0}, "on_each_pair's_order": {"agree": 10, "disagree": 0}}, "all methods": {"on_each_member's_sign": {"agree": 3, "disagree": 2}, "on_each_pair's_order": {"agree": 8, "disagree": 1, "too_close_to_tell": 1}}, "HSE06-D3(BJ) against r²SCAN+rVV10": {"on_each_member's_sign": {"agree": 5, "disagree": 0}, "on_each_pair's_order": {"agree": 10, "disagree": 0}, "mean_difference": -0.39, "mean_absolute_difference_as_percent_of_the_mean_size": 33.5, "mean_absolute_difference_in_changes_between_members_as_percent_of_their_mean_size": 16.9}, "rev-vdW-DF2 against r²SCAN+rVV10": {"on_each_member's_sign": {"agree": 5, "disagree": 0}, "on_each_pair's_order": {"agree": 10, "disagree": 0}, "mean_difference": 0.216, "mean_absolute_difference_as_percent_of_the_mean_size": 18.6, "mean_absolute_difference_in_changes_between_members_as_percent_of_their_mean_size": 7.5}, "RPBE against r²SCAN+rVV10": {"on_each_member's_sign": {"agree": 3, "disagree": 2}, "on_each_pair's_order": {"agree": 8, "disagree": 1, "too_close_to_tell": 1}, "mean_difference": 1.44, "mean_absolute_difference_as_percent_of_the_mean_size": 123.9, "mean_absolute_difference_in_changes_between_members_as_percent_of_their_mean_size": 32.3}}}]}